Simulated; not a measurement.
{"formula": "Te", "space_group": "P3_121", "property": "a dopant's or impurity's charge states, levels and formation energy", "of": {"defect": "interstitial Cl"}, "series": ["Guests between the atoms in Te (P3_121)", "Cl between the atoms in different crystals"], "results": {"r²SCAN+rVV10": {"method": {"name": "r²SCAN+rVV10 supercell at one k-point, searched from several starting structures in PBEsol, corrected for its size, and set against HSE06's band edges, with the energies of the states that are stable or nearly so from a larger supercell of 117 atoms at four k-points", "program": "VASP 6.6.1 for the supercells and the alignment of the band edges, and our DFT code for the host's permittivities, gap in HSE06 and competing phases, with our own scripts for the search, the relaxations and the size correction", "known_error": "As it's run here, against 10 measured levels of interstitials (all in Si or Ge), this method was 0.08 eV off on average, or 7% of the gap (18% at worst), where guessing mid-gap is 27% off. Any that it didn't find in the gap (2) count as at its edge. That passed our mark. For impurities of all sorts it missed our pass mark in Ge, since it lacked over a fifth of the levels and it often mistook the change from one guest to another: 29 levels were 24% of the gap off on average, and mostly too high. The tests of the method as it's run here weren't blind: the calculation, and our rules for which values count, were refined after results on those cases had been seen, though nothing was fitted to them. Formation energies were checked only for 8 interstitial 3d metals in Si, and were 0.43 eV (16%) from measured ones on average, and mostly too low.", "formation_energies": "They are VASP's, all lowered by 0.03 eV, which is our DFT code's difference from it on single points at a charge of +1, each with its own elements. That is because VASP's PAW files here are lighter."}, "values": {"host_band_gap_in_HSE06_eV": 0.61, "stable_charges": [1, -1], "further_charges_may_be_stable": true, "transition_levels": [{"charges": "+1/-1", "above_valence_band_eV": 0.53, "below_conduction_band_eV": 0.08}], "formation_energy_with_fermi_level_at_valence_band_top_eV": {"+1": 1.39, "-1": 2.44}, "formation_energy_with_fermi_level_in_mid_gap_eV": 1.69, "growth_for_these_energies": {"favours_the_defect": "most", "chemical_potentials_from_elements_at_0_K_eV": {"Cl": -1.2}, "in_equilibrium_with": ["Cl₂ gas at 1000 K and 1 bar"]}}, "bader_charges": {"method": "Bader's partition of r²SCAN+rVV10's density in our DFT code, on VASP's structures and spins, in units of e. They are usually much smaller than formal charges.", "by_the_cell's_charge": {"+1": {"guest": -0.57, "nearest_neighbours": [{"element": "Te", "count": 2, "mean_charge": 0.24, "in_the_perfect_crystal": 0.01}]}, "−1": {"guest": -0.67, "nearest_neighbours": [{"element": "Te", "count": 8, "mean_charge": 0.04, "in_the_perfect_crystal": 0.0}]}}}, "second_code": {"method": "Our DFT code repeated the stable states in r²SCAN+rVV10 as single points on VASP's structures and spins, with its own PAW files and its own energies of the elements. It then searched each for a lower electronic state, with the spin free and the atoms held. The structures, the band edges, any change in a larger supercell and any hydrogen-like estimate are taken from the first calculation, so those aren't checked.", "levels_above_valence_band": {"(+1/−1)": {"VASP_eV": 0.53, "dft_eV": 0.54, "difference_as_percent_of_the_gap": 1.6}}, "formation_energy_from_the_elements_in_mid_gap": {"VASP_eV": 0.52, "dft_eV": 0.49, "difference_as_percent": -6.1}, "search_by_charge": {"+1": "It found no state more than 0.05 eV lower.", "−1": "It found no state more than 0.05 eV lower."}}}, "HSE06": {"method": {"name": "HSE06 supercell at one k-point, with the atoms relaxed from where r²SCAN+rVV10 left them after a search in PBEsol, and corrected for its size, with r²SCAN+rVV10's changes of energy in a larger supercell of 117 atoms at four k-points", "program": "Our DFT code, after the semilocal runs in VASP 6.6.1, with our own scripts for the search, the relaxations and the size correction", "known_error": "As it's run here, against 9 measured levels of interstitials (all in Si or Ge), this method was 0.13 eV off on average, or 12% of the gap (28% at worst), where guessing mid-gap is 26% off. Any that it didn't find in the gap (2) count as at its edge. That missed our pass mark, since it lacked over a fifth of the levels. It gave no value for 1 more. For impurities of all sorts it missed our pass mark in Ge, since it lacked over a fifth of the levels and it often mistook the change from one guest to another: 30 levels were 24% of the gap off on average, and mostly too high. The tests of the method as it's run here weren't blind: the calculation, and our rules for which values count, were refined after results on those cases had been seen, though nothing was fitted to them."}, "values": {"host_band_gap_eV": 0.61, "stable_charges": [1, -1], "transition_levels": [{"charges": "+1/-1", "above_valence_band_eV": 0.5, "below_conduction_band_eV": 0.11}]}}, "DD-RSH-CAM": {"method": {"name": "DD-RSH-CAM supercell at one k-point, with the atoms relaxed from where r²SCAN+rVV10 left them after a search in PBEsol, and corrected for its size, with r²SCAN+rVV10's changes of energy in a larger supercell of 117 atoms at four k-points", "program": "Our DFT code, after the semilocal runs in VASP 6.6.1, with our own scripts for the search, the relaxations and the size correction", "known_error": "As it's run here, against 9 measured levels of interstitials (all in Si or Ge), this method was 0.23 eV off on average, or 20% of the gap (54% at worst), and mostly too high, where guessing mid-gap is 26% off. Any that it didn't find in the gap (2) count as at its edge. That missed our pass mark, since it lacked over a fifth of the levels. It gave no value for 1 more. For impurities of all sorts it missed our pass mark in Ge, since it lacked over a fifth of the levels and it often mistook the change from one guest to another: 30 levels were 23% of the gap off on average, and mostly too high. The tests of the method as it's run here weren't blind: the calculation, and our rules for which values count, were refined after results on those cases had been seen, though nothing was fitted to them."}, "values": {"host_band_gap_eV": 0.41, "stable_charges": [1, -1], "further_charges_may_be_stable": true, "transition_levels": [{"charges": "+1/-1", "above_valence_band_eV": 0.38, "below_conduction_band_eV": 0.03}]}}}, "agreement": "The functionals r²SCAN+rVV10, HSE06 and DD-RSH-CAM agree that this defect can turn positive (a donor level) or negative (an acceptor level), and that it is stable at a charge of +1 and −1. A level counts here however deep it is, and needn't dope the crystal. Further charges may be stable in r²SCAN+rVV10 and DD-RSH-CAM. The one level that can be compared is (+1/−1): r²SCAN+rVV10, HSE06 and DD-RSH-CAM put it 87%, 82% and 93% of the way up their gaps, and differ by 11% of the gap. These results aren't independent: the hybrids start from r²SCAN+rVV10's structures and spins, or from each other's, and try no other charge, and r²SCAN+rVV10 takes HSE06's band edges.", "formation_energy_from_the_elements_in_mid_gap": {"about": "The guest comes from its element at 0 K, and any atom that it replaces returns to its own, so no compound limits their chemical potentials. The Fermi level is in the middle of HSE06's gap, and each method has its own lowest charge there. The elements have r²SCAN's structures and magnetic orders in each method, but for weak moments and moves worth under 0.05 eV, and any change that r²SCAN found in a larger supercell is added in each. Unless it's noted otherwise, the r²SCAN and rev-vdW-DF2 values are VASP's, shifted by our DFT code's difference from it on single points in r²SCAN. The HSE06 value comes from the same code and supercells as its levels, with no dispersion forces. The rev-vdW-DF2 value comes from single points in VASP on r²SCAN's structures and spins, at each charge within 0.5 eV of the lowest in r²SCAN. HSE06's and rev-vdW-DF2's formation energies haven't been checked against measurements.", "r²SCAN+rVV10": {"program": "VASP, shifted towards our DFT code", "charge": 1, "energy_eV": 0.49}, "HSE06": {"program": "our DFT code", "charge": 1, "energy_eV": 0.91, "by_charge_with_fermi_level_at_valence_band_top_eV": {"+1": 0.6, "−1": 1.61}}, "rev-vdW-DF2": {"program": "VASP, shifted towards our DFT code", "charge": 1, "energy_eV": 0.36}, "agreement": {"on_the_sign": "they agree", "spread_eV": 0.55, "spread_as_percent_of_the_mean_size": 94}}, "explaining_quantities": {"about": "These are for the first supercell, and the charges that came out stable, except those whose energy is only an estimate. Each functional relaxes from the last one's structure, and stops once it's predicted to gain under 8 meV more (16 in r²SCAN, after its first step), so distances may be a few hundredths of an Å off its own minimum, or still the last one's. One k-point can split bonds that should be equal, by as much as 6% for a soft centre in a narrow gap, and so a splitting of that size doesn't show a real distortion. A guest's move off its site may be false too. Orbitals are Kohn–Sham ones at the supercell's one k-point, which misses the band edges, and count from that functional's own valence-band top with no correction for the cell's charge, so they aren't transition levels. The nearest atoms needn't all be bonded.", "host_band_edges_on_r²SCAN+rVV10's_structure_with_the_mean_potentials_aligned": {"r²SCAN+rVV10": {"valence_band_top_eV": 0.0, "conduction_band_bottom_eV": 0.29}, "HSE06": {"valence_band_top_eV": -0.22, "conduction_band_bottom_eV": 0.39}}, "host_static_permittivity_in_r²SCAN_principal_values": [36.9, 36.9, 52.2], "r²SCAN+rVV10": {"moments_and_shares": "within VASP's atomic spheres", "by_charge": {"+1": {"nearest_atoms_Å": {"Te": [2.57, 2.58, 3.46, 3.52]}, "largest_move_of_a_host_atom_Å": 1.07, "the_cell's_moment_μB": 0, "highest_filled_orbital": {"eV": -0.35, "percent_on_the_guest": 0}, "lowest_empty_orbital": {"eV": 0.56, "percent_on_the_guest": 0}}, "-1": {"nearest_atoms_Å": {"Te": [2.88, 2.95, 3.04, 3.12, 3.16, 3.17, 3.18, 3.3]}, "largest_move_of_a_host_atom_Å": 0.51, "the_cell's_moment_μB": 0, "highest_filled_orbital": {"eV": -0.23, "percent_on_the_guest": 12}, "lowest_empty_orbital": {"eV": 0.64, "percent_on_the_guest": 1}}}}, "HSE06": {"moments_and_shares": "Hirshfeld's and Voronoi's, in our DFT code", "by_charge": {"+1": {"nearest_atoms_Å": {"Te": [2.56, 2.56, 3.5, 3.56]}, "largest_move_of_a_host_atom_Å": 1.07, "the_cell's_moment_μB": 0, "highest_filled_orbital": {"eV": -0.38, "percent_on_the_guest": 0}, "lowest_empty_orbital": {"eV": 1.0, "percent_on_the_guest": 0}}, "-1": {"nearest_atoms_Å": {"Te": [2.87, 2.96, 3.07, 3.13, 3.14, 3.16, 3.2, 3.3]}, "largest_move_of_a_host_atom_Å": 0.54, "the_cell's_moment_μB": 0, "highest_filled_orbital": {"eV": -0.25, "percent_on_the_guest": 9}, "lowest_empty_orbital": {"eV": 1.12, "percent_on_the_guest": 0}}}}, "DD-RSH-CAM": {"moments_and_shares": "Hirshfeld's and Voronoi's, in our DFT code", "by_charge": {"+1": {"nearest_atoms_Å": {"Te": [2.56, 2.56, 3.49, 3.55]}, "largest_move_of_a_host_atom_Å": 1.05, "the_cell's_moment_μB": 0, "highest_filled_orbital": {"eV": -0.37, "percent_on_the_guest": 1}, "lowest_empty_orbital": {"eV": 0.73, "percent_on_the_guest": 0}}, "-1": {"nearest_atoms_Å": {"Te": [2.88, 2.96, 3.06, 3.13, 3.16, 3.16, 3.19, 3.3]}, "largest_move_of_a_host_atom_Å": 0.53, "the_cell's_moment_μB": 0, "highest_filled_orbital": {"eV": -0.26, "percent_on_the_guest": 7}, "lowest_empty_orbital": {"eV": 0.83, "percent_on_the_guest": 0}}}}}, "structure": {"host": {"relaxed_in": "r²SCAN+rVV10", "relaxed_by": "our DFT code", "cell": {"a": 4.472, "c": 5.946}, "sites": [["Te", "3a", 0.2642, 0, "1/3"]], "starting_structure": "a measured one from the Crystallography Open Database"}, "defect_in_r²SCAN+rVV10": {"supercell_vectors_Å": [[-13.417, 0.0, 0.0], [-6.708, -11.619, 0.0], [-6.708, 3.873, 11.891]], "the_16_nearest_atoms_from_the_guest_by_charge_Å": {"+1": [["Te", -1.93, 0.28, 1.68], ["Te", 1.22, -1.65, -1.57], ["Te", -1.89, 2.76, -0.87], ["Te", 0.98, 1.72, -2.91], ["Te", 3.38, -0.23, 1.0], ["Te", 1.04, 1.69, 3.06], ["Te", -1.11, -2.33, -2.93], ["Te", -1.35, -2.13, 3.07], ["Te", 2.78, 2.74, -0.91], ["Te", 1.0, 3.78, 1.02], ["Te", -4.0, -1.14, -0.88], ["Te", 1.03, -4.04, 0.98], ["Te", -3.59, 1.66, -2.88], ["Te", -1.29, -0.17, -4.83], ["Te", 3.28, -2.29, 3.02], ["Te", 0.6, -1.24, 4.94]], "-1": [["Te", 0.4, -0.75, -2.75], ["Te", -0.55, 2.65, 1.16], ["Te", -2.42, 1.64, -0.85], ["Te", 2.14, -1.93, 1.19], ["Te", 0.33, -3.02, -0.85], ["Te", 2.71, 1.43, -0.8], ["Te", 0.33, -0.77, 3.07], ["Te", -2.67, -1.6, 1.09], ["Te", 2.53, 3.43, -2.81], ["Te", -2.21, 3.6, -2.89], ["Te", 4.42, 2.43, 1.22], ["Te", -4.31, -0.52, -2.87], ["Te", 2.5, 3.36, 3.09], ["Te", 0.07, 5.15, -0.83], ["Te", -4.4, -2.68, -0.88], ["Te", -0.35, 2.32, -4.67]]}}}, "notes": {"on all the methods": ["Charges from +1 to −1 were calculated, in a supercell of 54 atoms whose images lie 13.4 Å apart. There, at one mean-value k-point, away from Γ, VASP relaxed 33 defect structures with PBEsol, and then, with r²SCAN+rVV10, the best at each charge that the defect held. A relaxation stops, often at its first step in the second functional, once it is predicted to gain under 4 meV more in the first or 8 meV in the second (16 after its first step), and that gain is counted. One that runs out of steps may have up to 50 meV left. The size correction (after Kumagai and Oba) uses a static permittivity of 37 to 52 by axis. Across a direct gap of only 0.37 eV that permittivity may be too large, and so the correction too small. It may also be unconverged. Of the structures in PBEsol, 24 began from random places, at charges of +1 and −1. Where PBEsol left other forms near the best there, the lowest few were relaxed in r²SCAN+rVV10 too. Last, two in PBEsol began from the best structure of a nearby charge. That stage found no clearly lower state that is counted. Since the first supercell's size can decide between close structures, two more of them, at a charge of −1, were relaxed in r²SCAN+rVV10 in a larger one too. No clearly lower state came of that.", "The level (+1/−1) lies so near the conduction-band bottom that the charge −1 may not be stable.", "Only its likeliest places and some random ones were calculated, so a lower one may have been missed.", "A guest that takes a host atom's site, and leaves that atom between the others, can count as this defect too, but the search often misses such forms. The values aren't compared with those of the two as separate defects, which may cost less.", "Only the nearest neighbours are listed, so longer bonds may be left out.", "Every value leaves out spin–orbit coupling, which in r²SCAN+rVV10 narrows the host's gap by 0.18 eV (56%).", "The host was relaxed with its symmetry kept. On a coarser k-mesh that both codes took, VASP's gap with the supercell's PAW files differs from our DFT code's in HSE06 by −0.056 eV (−9.1%), and in DD-RSH-CAM by −0.037 eV (−9.0%). The conduction-band bottom is set by our DFT code's gap, so depths below it from VASP's cells would change by as much against VASP's own.", "DD-RSH-CAM's share of exact exchange comes from the electronic permittivity in r²SCAN, and wasn't made self-consistent. Fitted to the screening in the random-phase approximation on r²SCAN's bands, its inverse range is 1.17 Å⁻¹.", "Spin–orbit coupling closes the host's gap in r²SCAN, or nearly does, and may invert its bands, so that gap's change may understate how far the edges move.", "The search can still miss a lower structure. In 91 settled defects of a random sample, twelve further random starting structures at each charge that they held lowered the least energy at some Fermi level by over 0.1 eV in 11, in r²SCAN's first supercell. The median of those falls was 0.4 eV (17% of the gap), and the largest 1.9 eV. Counting unstable charges too, 27 of 424 states fell by over 0.1 eV. This record's values include no such further random structures.", "To scale any error here, 0.1 eV is 16% of this crystal's gap in HSE06. The tests and other runs of ours that the methods' notes cite mostly used earlier builds of the programs."], "on r²SCAN+rVV10": ["Aligned by the mean electrostatic potential, HSE06's valence-band top lies 0.22 eV below r²SCAN+rVV10's, and its conduction-band bottom 0.10 eV above r²SCAN+rVV10's, whose gap is 0.29 eV with the supercell's settings. Unless it is said below, a deep level stays put while those edges move, so its depth changes by that edge's shift.", "With r²SCAN+rVV10, VASP also relaxed the states that are stable or nearly so in a larger supercell, of 117 atoms whose images lie 17.2 Å apart, and corrected them likewise. That changed their energies by −0.11 eV at +1 and −0.03 eV at −1. In that cell they and the perfect crystal were last relaxed with four k-points in place of one, which by itself changed their energies by up to 0.05 eV. The results include those changes, while the structures are the first cell's. Any other charge takes the change of the nearest one that was repeated. Counting from the valence-band top, the first cell alone gave (+1/−1) at 0.49 eV. A still larger cell might move the formation energy by up to as much again, either way.", "The level (+1/−1) takes more than one electron at once, but there the charge 0 lies 0.08 eV higher by a hydrogen-like estimate, so near that a negative U isn't shown.", "At a charge of −1, it has 8 Te at 2.88 to 3.30 Å. At a charge of +1, it has 2 Te at 2.58 Å, and 2 Te atoms have moved 1.0 to 1.1 Å away from it.", "From its element at 0 K, whatever else that would form, it costs 1.20 eV less.", "Cl₂ is taken as no richer than at 1000 K and 1 bar, and all else is at 0 K.", "The supercell's shape and volume were held, and the strain around this Cl reaches its images, so the formation energies may be too high or too low.", "The chemical potentials rest on energies at 0 K in r²SCAN+rVV10, by our DFT code, of the elements, the host and any competing phases, each relaxed within its symmetry and searched for lower magnetic states in small cells. Those phases were picked from lists of known and predicted crystals by earlier calculations and learned potentials' estimates, so one may have been missed. Unmeasured cells that seem to be only the host with a little of the guest weren't counted."], "on HSE06": ["Our DFT code then relaxed the perfect cell and two of the defect's structures in HSE06, on the same lattice but without dispersion forces. The perfect cell's atoms moved by up to 0.03 Å, which gained 0.23 eV, and the defect's structures were given the same moves beforehand. The valence-band top and the gap of 0.61 eV are HSE06's by our DFT code for the crystal's own cell, whose atoms were relaxed likewise, but on a k-mesh and with its symmetry kept. That hardly changed the gap.", "At each structure's end our DFT code searched for a lower electronic state, with the net spin free. The atoms were held in that search, so it can miss a state that is lower only once they have moved. For the states that count it found none more than 0.03 eV lower.", "With r²SCAN+rVV10, VASP also relaxed the states that are stable or nearly so in a larger supercell, of 117 atoms whose images lie 17.2 Å apart, and corrected them likewise. That changed their energies by −0.11 eV at +1 and −0.03 eV at −1. In that cell they and the perfect crystal were last relaxed with four k-points in place of one, which by itself changed their energies by up to 0.05 eV. HSE06 wasn't run in that cell, and its energies at those charges are given the same changes. Any other charge takes the change of the nearest one that was repeated.", "As the Fermi level rises through the gap, the defect's charge goes from +1 to −1. (+1/−1) lies 0.50 eV above the valence-band top and 0.11 eV below the conduction-band bottom. It takes more than one electron at once (negative U), and there the charge 0 lies 0.11 eV higher by a hydrogen-like estimate.", "Counting from the valence-band top, the study from r²SCAN+rVV10's energies, in the same gap, has (+1/−1) at 0.53 eV.", "At a charge of −1, it has 8 Te at 2.87 to 3.30 Å. At a charge of +1, it has 2 Te at 2.56 Å, and 2 Te atoms have moved 1.1 Å away from it.", "The defect's own relaxation in HSE06 gained 0.04 eV at +1 and 0.04 eV at −1."], "on DD-RSH-CAM": ["Our DFT code then relaxed the perfect cell and two of the defect's structures in DD-RSH-CAM, on the same lattice but without dispersion forces. The perfect cell's atoms moved by up to 0.01 Å, which gained 0.02 eV, and the defect's structures were given the same moves beforehand. The valence-band top and the gap of 0.41 eV are DD-RSH-CAM's by our DFT code for the crystal's own cell, whose atoms were relaxed likewise, but on a k-mesh and with its symmetry kept. That hardly changed the gap. DD-RSH-CAM's share of exact exchange falls from 100% at short range to 3% at long range, which is the inverse of the crystal's electronic permittivity, and is half way between at 0.4 Å.", "At each structure's end our DFT code searched for a lower electronic state, with the net spin free. The atoms were held in that search, so it can miss a state that is lower only once they have moved. For the states that count it found none more than 0.03 eV lower.", "With r²SCAN+rVV10, VASP also relaxed the states that are stable or nearly so in a larger supercell, of 117 atoms whose images lie 17.2 Å apart, and corrected them likewise. That changed their energies by −0.11 eV at +1 and −0.03 eV at −1. In that cell they and the perfect crystal were last relaxed with four k-points in place of one, which by itself changed their energies by up to 0.05 eV. DD-RSH-CAM wasn't run in that cell, and its energies at those charges are given the same changes. Any other charge takes the change of the nearest one that was repeated.", "As the Fermi level rises through the gap, the defect's charge goes from +1 to −1. (+1/−1) lies 0.38 eV above the valence-band top and 0.03 eV below the conduction-band bottom. It takes more than one electron at once, but there the charge 0 lies 0.03 eV higher by a hydrogen-like estimate, so near that a negative U isn't shown.", "Counting from the valence-band top, the study from r²SCAN+rVV10's energies, in HSE06's gap of 0.6 eV, has (+1/−1) at 0.53 eV. That puts (+1/−1) 0.08 eV below HSE06's conduction-band bottom.", "At a charge of −1, it has 8 Te at 2.88 to 3.30 Å. At a charge of +1, it has 2 Te at 2.56 Å, and 2 Te atoms have moved 1.0 to 1.1 Å away from it.", "The defect's own relaxation in DD-RSH-CAM gained 0.02 eV at +1 and 0.02 eV at −1."]}, "run_times": ["HSE06 single point, with a search for lower states, in our DFT code (54 atoms): 1,015 s on 8 vCPUs (Intel Xeon).", "HSE06 relaxation, with a search for lower states, in our DFT code, 3 runs (54 to 55 atoms): 711 to 924 s each on 8 vCPUs (Intel Xeon).", "HSE06 band edges of the host in our DFT code, 2 runs (3 atoms): 19 to 44 s each on 16 vCPUs (Intel Xeon).", "HSE06 relaxation of the host's own cell in our DFT code (3 atoms): 12 s on 8 vCPUs (AMD EPYC).", "DD-RSH-CAM single point, with a search for lower states, in our DFT code (54 atoms): 1,090 s on 8 vCPUs (Intel Xeon).", "DD-RSH-CAM relaxation, with a search for lower states, in our DFT code, 3 runs (54 to 55 atoms): 852 to 1,272 s each on 8 vCPUs (AMD EPYC, Intel Xeon).", "DD-RSH-CAM band edges of the host in our DFT code, 2 runs (3 atoms): 25 to 113 s each on 16 vCPUs (Intel Xeon).", "DD-RSH-CAM relaxation of the host's own cell in our DFT code (3 atoms): 31 s on 8 vCPUs (Intel Xeon).", "HSE06 single point of a reference in our DFT code (2 atoms): 5 s on 8 vCPUs (AMD EPYC).", "r²SCAN+rVV10 single point, with a search for lower states, in our DFT code, 3 runs (54 to 55 atoms): 52 to 306 s each on 8 vCPUs (AMD EPYC, Intel Xeon).", "r²SCAN+rVV10 single point of a reference in our DFT code (2 atoms): 5 s on 8 vCPUs (Intel Xeon)."]}